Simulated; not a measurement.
{"material": "A free film of monoclinic (P2₁/c) HfO2 with (-111) faces, 6 layers of cations thick, at its crystal's own lattice, bare, doped with 1 × (2 Lu for Hf and 1 O vacancy) in the cell", "series": ["A free film of monoclinic (P2₁/c) HfO2 with (-111) faces, 6 layers of cations thick, at its crystal's own lattice, bare, doped with 1 × (a dopant's neutral group) in the cell. What changes is the dopant.", "A free film of a compound in the phase monoclinic (P2₁/c) with (-111) faces, 6 layers of cations thick, at its crystal's own lattice, bare, doped with 1 × (2 Lu for the host's cation and 1 O vacancy) in the cell. What changes is the compound.", "A free film of HfO2, 6 layers of cations thick, with 4 in each, at its crystal's own lattice, doped with 1 × (2 Lu for Hf and 1 O vacancy) in the cell. What changes is the phase and its face."], "method": "Plane-wave PAW DFT in VASP 6.6.1, with static nuclei and a 600 eV cutoff, on a neutral periodic film of Hf22Lu2O47 with 14 Å of vacuum and a dipole correction. It was cut from the crystal's r²SCAN+rVV10 structure (indexed on a cell of 5.087, 5.183 and 5.249 Å at 90.0°, 99.3° and 90.0°), with a face of 6.693 × 7.262 Å at 63.7°. The 4f shell of Lu is held in the core. Energies are on a 1×2 k-mesh that is shifted off Γ. Levels are on a 2×2 one with Γ, which can miss a band's edge, and so are HSE06's energies, as differences from r²SCAN+rVV10's. One-shot HSE06 is HSE06's energy and levels on r²SCAN+rVV10's orbitals, without self-consistency. There is no vibrational energy, substrate or electrode. The cell has 24 cation sites, 4 in each layer, so the dopants aren't dilute. At each depth the learned potential PET-MAD, with an electrostatic term of ours, searched their sites and surroundings, from the undoped film's r²SCAN+rVV10 structure. The dopants stay in the named layers of cations, or for an anion beside them, and anything that only balances their charge may lie about a layer further. The middle is only 2 layers under a face's, so it isn't the bulk. It is both central layers, which dopants may share, so the sign of the vacuum's step there can depend on which the search took. r²SCAN+rVV10 relaxed the lowest few, with every atom free and steps from PET-MAD, and the other functionals' values are single points on the lowest that keeps the phase, or failing that the lowest. For the solution energy the undoped film takes up 2 cations of bixbyite Lu2O3 and gives off 2 cations of monoclinic HfO2. By our own mark, a doped film keeps its phase if the bonds of the half of its cations that lie furthest from the dopants are, as vectors, within 0.16 Å of the undoped film's on average.", "known_errors": ["r²SCAN+rVV10's segregation energies, against 4 estimated from annealed surfaces (Y in ZrO2 and Al2O3, Ca in MgO and Mg in Al2O3): 143% off on average (our mark is 50%), and 3 are too large in size; 4 of 4 have the right sign. This missed our marks. Their trends across dopants, and the solution energies, are unchecked.", "The crystals' ionisation energies in HSE06, one-shot or self-consistent, against 9 from photoemission on oxides and GaN: 7% off on average (our mark is 10%), and 3 are too large in size; the changes between them are 71% off (mark 50%), and 24 of 27 go the right way. This missed our marks.", "A search with twice the effort, from another seed, found a lower form, by over 0.05 eV a cell, in 3 of 35 of the dopants' depths that keep their phase. The largest gain was 1.05 eV a cell, or 70% of their mean solution energy.", "In PBEsol, Quantum ESPRESSO's energies for each area differ from VASP's by 1.1% on average, in 82 of our bare films.", "On average over the 348 of our bare HfO2 films that had both, one-shot HSE06 differs from self-consistent HSE06 by 0.3% in the energy for each area, +0.05 eV (+0.6%) in the ionisation energy and +0.13 eV (+2.5%) in the gap.", "Another code, our DFT code, with its own PAW files, puts the polar, antipolar and tetragonal crystals' r²SCAN+rVV10 energies over the monoclinic's within 2.1 meV per cation of VASP's, and within 3.5%.", "A dopant's own empty level may be further off. One-shot gaps are wider than self-consistent ones by 10% in TiO2, 32% in CeO2, and within 5% of them in our other compounds that had both.", "A doped film often has several nearly tied forms, and which is lowest can change the vacuum's step by 1 eV, or as much as its whole size."], "doubts": ["Some of these results are doubtful; see the notes after them."], "thickness_at_the_crystal's_density_nm": 1.88, "segregation_energy_eV_per_Lu": {"about": "The film's energy with the dopants there, over that with them in its middle.", "in the top layer": {"r²SCAN+rVV10": -0.997, "r²SCAN": -0.918, "PBEsol": -0.86, "LDA": -0.943, "one-shot HSE06": -0.875, "methods_agree_on_the_sign": "yes"}, "in the second layer": {"r²SCAN+rVV10": -0.568, "r²SCAN": -0.493, "PBEsol": -0.483, "LDA": -0.606, "one-shot HSE06": -0.464, "methods_agree_on_the_sign": "yes"}}, "about_the_edges": "Against the vacuum beside each face. The film's own edges are its last filled and first empty levels, wherever in the film they lie.", "the_undoped_film's_own_edges_eV": {"r²SCAN+rVV10": {"top": {"ionisation_energy": 6.85, "electron_affinity": 2.66}, "bottom": {"ionisation_energy": 6.85, "electron_affinity": 2.66}, "gap": 4.19}, "one-shot HSE06": {"top": {"ionisation_energy": 7.6, "electron_affinity": 2.2}, "bottom": {"ionisation_energy": 7.6, "electron_affinity": 2.19}, "gap": 5.4}}, "about_the_sites": "Coordinations are Hoppe's effective ones, with their weighted bond lengths, and charges are Bader's. A vacancy's place is the undoped film's O site that is left over when the others are paired with the doped film's anions. Those often move so that two or more sites share the vacancy, and another of them, a few Å away, could then as well have been given.", "with_the_dopants": {"in the top layer": {"search": "PET-MAD relaxed 803 starts, of which 0 left the phase, and r²SCAN+rVV10 relaxed 3. Of PET-MAD's starts, 7 came from the forms that like dopants or hosts take. The others ended +0.22 and +0.25 eV from this one.", "r²SCAN+rVV10_change_in_the_bonds_far_from_them_A": 0.01, "that_change_in_each_layer_from_the_top_A": [0.42, 0.07, 0.02, 0.01, 0.01, 0.01], "solution_energy_eV_per_Lu": {"r²SCAN+rVV10": -0.197, "r²SCAN": -0.171, "PBEsol": -0.159, "LDA": -0.194, "one-shot HSE06": -0.186, "methods_agree_on_the_sign": "yes"}, "change_from_the_undoped_film_in_the_top's_vacuum_over_the_bottom's_eV": {"r²SCAN+rVV10": -0.89, "r²SCAN": -0.89, "PBEsol": -0.87, "LDA": -0.86}, "the_film's_own_edges_eV": {"r²SCAN+rVV10": {"top": {"ionisation_energy": 5.95, "electron_affinity": 1.89}, "bottom": {"ionisation_energy": 6.84, "electron_affinity": 2.78}, "gap": 4.06}, "one-shot HSE06": {"top": {"ionisation_energy": 6.7, "electron_affinity": 1.55}, "bottom": {"ionisation_energy": 7.59, "electron_affinity": 2.44}, "gap": 5.15}}, "r²SCAN+rVV10_sites": [{"what": "Lu", "depth_under_the_top_layer_A": -0.24, "coordination": 5.8, "bond_A": 2.24, "bader_charge_e": 2.14}, {"what": "Lu", "depth_under_the_top_layer_A": -0.34, "distances_to_those_before_A": [3.43], "coordination": 5.0, "bond_A": 2.162, "bader_charge_e": 2.12}, {"what": "O vacancy", "depth_under_the_top_layer_A": -1.24, "distances_to_those_before_A": [3.81, 2.18]}]}, "in the second layer": {"search": "PET-MAD relaxed 842 starts, of which 0 left the phase, and r²SCAN+rVV10 relaxed 5. Of PET-MAD's starts, 12 came from the forms that like dopants or hosts take. The others ended +0.11, +0.73, +0.79 and +0.84 eV from this one.", "r²SCAN+rVV10_change_in_the_bonds_far_from_them_A": 0.05, "that_change_in_each_layer_from_the_top_A": [0.82, 0.37, 0.15, 0.08, 0.04, 0.03], "solution_energy_eV_per_Lu": {"r²SCAN+rVV10": 0.232, "r²SCAN": 0.255, "PBEsol": 0.217, "LDA": 0.142, "one-shot HSE06": 0.224, "methods_agree_on_the_sign": "yes"}, "change_from_the_undoped_film_in_the_top's_vacuum_over_the_bottom's_eV": {"r²SCAN+rVV10": -0.8, "r²SCAN": -0.81, "PBEsol": -0.75, "LDA": -0.74}, "the_film's_own_edges_eV": {"r²SCAN+rVV10": {"top": {"ionisation_energy": 6.03, "electron_affinity": 1.99}, "bottom": {"ionisation_energy": 6.84, "electron_affinity": 2.8}, "gap": 4.04}, "one-shot HSE06": {"top": {"ionisation_energy": 6.79, "electron_affinity": 1.65}, "bottom": {"ionisation_energy": 7.59, "electron_affinity": 2.45}, "gap": 5.14}}, "r²SCAN+rVV10_sites": [{"what": "Lu", "depth_under_the_top_layer_A": 3.02, "coordination": 6.6, "bond_A": 2.217, "bader_charge_e": 2.12}, {"what": "Lu", "depth_under_the_top_layer_A": 2.81, "distances_to_those_before_A": [3.37], "coordination": 6.7, "bond_A": 2.225, "bader_charge_e": 2.12}, {"what": "O vacancy", "depth_under_the_top_layer_A": -0.47, "distances_to_those_before_A": [4.69, 4.7]}]}, "in the middle": {"search": "PET-MAD relaxed 811 starts, of which 4 left the phase, and r²SCAN+rVV10 relaxed 3. Of PET-MAD's starts, 9 came from the forms that like dopants or hosts take. The others ended +0.05 and +0.09 eV from this one.", "r²SCAN+rVV10_change_in_the_bonds_far_from_them_A": 0.06, "that_change_in_each_layer_from_the_top_A": [0.08, 0.11, 0.29, 0.27, 0.03, 0.02], "solution_energy_eV_per_Lu": {"r²SCAN+rVV10": 0.8, "r²SCAN": 0.748, "PBEsol": 0.701, "LDA": 0.748, "one-shot HSE06": 0.689, "methods_agree_on_the_sign": "yes"}, "change_from_the_undoped_film_in_the_top's_vacuum_over_the_bottom's_eV": {"r²SCAN+rVV10": -0.12, "r²SCAN": -0.11, "PBEsol": -0.09, "LDA": -0.09}, "the_film's_own_edges_eV": {"r²SCAN+rVV10": {"top": {"ionisation_energy": 6.74, "electron_affinity": 3.01}, "bottom": {"ionisation_energy": 6.85, "electron_affinity": 3.12}, "gap": 3.73}, "one-shot HSE06": {"top": {"ionisation_energy": 7.49, "electron_affinity": 2.54}, "bottom": {"ionisation_energy": 7.6, "electron_affinity": 2.65}, "gap": 4.95}}, "r²SCAN+rVV10_sites": [{"what": "Lu", "depth_under_the_top_layer_A": 9.99, "coordination": 5.9, "bond_A": 2.164, "bader_charge_e": 2.09}, {"what": "Lu", "depth_under_the_top_layer_A": 6.51, "distances_to_those_before_A": [4.02], "coordination": 6.7, "bond_A": 2.238, "bader_charge_e": 2.14}, {"what": "O vacancy", "depth_under_the_top_layer_A": 8.27, "distances_to_those_before_A": [2.21, 3.68]}]}}, "r²SCAN+rVV10_structure_with_the_dopants_in_the_top_layer": {"cell_A": [[6.693, 0.0, 0.0], [3.221, 6.509, 0.0], [0.0, 0.0, 31.8]], "fractional_positions": {"O": "0.8340 0.9678 0.7798; 0.3536 0.4957 0.7798; 0.1037 0.1513 0.7705; 0.8150 0.5460 0.7631; 0.4875 0.1622 0.7308; 0.0453 0.6919 0.7214; 0.4319 0.7997 0.7176; 0.7905 0.2342 0.6948; 0.1446 0.3494 0.6825; 0.7103 0.8737 0.6729; 0.3892 0.5194 0.6596; 0.1153 0.8961 0.6491; 0.7951 0.5430 0.6335; 0.3525 0.0693 0.6280; 0.7153 0.1866 0.6158; 0.0955 0.5931 0.5932; 0.4515 0.7175 0.5830; 0.0107 0.2421 0.5762; 0.6939 0.8891 0.5627; 0.4170 0.2647 0.5488; 0.0992 0.9116 0.5350; 0.6582 0.4364 0.5281; 0.0139 0.5610 0.5163; 0.3998 0.9609 0.4960; 0.7561 0.0851 0.4839; 0.3155 0.6101 0.4771; 0.9973 0.2572 0.4635; 0.7203 0.6320 0.4495; 0.4033 0.2794 0.4363; 0.9618 0.8043 0.4295; 0.3189 0.9289 0.4178; 0.7004 0.3318 0.3966; 0.0624 0.4514 0.3852; 0.6180 0.9799 0.3785; 0.3036 0.6238 0.3653; 0.0250 0.0023 0.3512; 0.7111 0.6487 0.3374; 0.2656 0.1747 0.3302; 0.6243 0.2864 0.3182; 0.0137 0.6977 0.2986; 0.3661 0.8273 0.2878; 0.9203 0.3531 0.2812; 0.5966 0.9970 0.2571; 0.3290 0.3599 0.2489; 0.0294 0.0256 0.2376; 0.5627 0.5394 0.2340; 0.9418 0.6697 0.2202", "Lu": "0.1879 0.8254 0.7635; 0.7192 0.2881 0.7603", "Hf": "0.1652 0.3789 0.7490; 0.7118 0.8346 0.7386; 0.5125 0.2105 0.6659; 0.0372 0.6544 0.6551; 0.4670 0.7609 0.6528; 0.9890 0.2079 0.6442; 0.8125 0.5775 0.5662; 0.3386 0.0254 0.5587; 0.7719 0.1279 0.5528; 0.2977 0.5765 0.5441; 0.1183 0.9459 0.4675; 0.6430 0.3926 0.4594; 0.0749 0.4968 0.4540; 0.5996 0.9435 0.4459; 0.4213 0.3137 0.3694; 0.9464 0.7629 0.3608; 0.3838 0.8597 0.3546; 0.9019 0.3162 0.3472; 0.2441 0.1317 0.2657; 0.7341 0.6814 0.2652; 0.6831 0.2407 0.2566; 0.1971 0.6842 0.2482"}}, "notes_on_the_results": {"doubts": ["With the dopants in the second layer, the O vacancy has ended at or partly at the top face, so the values there include its own segregation."]}, "run_times": ["a crystal's r²SCAN+rVV10 relaxation in VASP, with steps from PET-MAD (12 atoms): 473 s on 16 vCPUs (AMD EPYC).", "a search of the faces with the learned potential PET-MAD, 2 runs (72 atoms): 205 to 261 s each on 16 vCPUs (AMD EPYC).", "a film's r²SCAN+rVV10 relaxation in VASP, with steps from PET-MAD, 14 runs (71 to 72 atoms): 698 to 2,230 s each on 16 vCPUs (AMD EPYC, Intel Xeon).", "a search of the dopants' sites with the learned potential PET-MAD, 12 runs (71 atoms): 240 to 518 s each on 32 vCPUs (AMD EPYC, Intel Xeon).", "a search of the dopants' sites with the learned potential PET-MAD, 6 runs (71 atoms): 43 to 106 s each on 8 vCPUs (AMD EPYC, Intel Xeon).", "a film's single points in VASP, in r²SCAN+rVV10, r²SCAN, PBEsol and the LDA, with Bader's charges by critic2, 4 runs (71 to 72 atoms): 1,076 to 2,083 s each on 16 vCPUs (AMD EPYC, Intel Xeon).", "a film's one-shot HSE06 single point in VASP, after one in r²SCAN+rVV10, 4 runs (71 to 72 atoms): 1,208 to 1,544 s each on 32 vCPUs (AMD EPYC, Intel Xeon).", "a crystal's single points in VASP, in r²SCAN+rVV10, r²SCAN, PBEsol and the LDA, with Bader's charges by critic2 (12 atoms): 213 s on 8 vCPUs (AMD EPYC).", "a crystal's one-shot HSE06 single point in VASP, after one in r²SCAN+rVV10, 2 runs (12 atoms): 135 to 283 s each on 8 vCPUs (AMD EPYC).", "a crystal's r²SCAN+rVV10 relaxation in VASP, with steps from PET-MAD (40 atoms): 1,282 s on 32 vCPUs (Intel Xeon).", "a crystal's single points in VASP, in r²SCAN+rVV10, r²SCAN, PBEsol and the LDA, with Bader's charges by critic2 (40 atoms): 1,402 s on 32 vCPUs (Intel Xeon).", "a crystal's one-shot HSE06 single point in VASP, after one in r²SCAN+rVV10 (40 atoms): 975 s on 16 vCPUs (AMD EPYC).", "a crystal's single points in VASP, in r²SCAN+rVV10, r²SCAN, PBEsol and the LDA, with Bader's charges by critic2 (12 atoms): 176 s on 16 vCPUs (AMD EPYC)."]}